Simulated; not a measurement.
{"title": "The residual resistivity of WSi2 (C11b) with W on sites of Si, 12.2 for each 100 of all its sites, which is 18% of its Si sites", "composition, at.%": {"W": 45.5, "Si": 54.5}, "the perfect crystal": "WSi2 (C11b), I4/mmm (139)", "series": ["The residual resistivity of WSi2 (C11b) with W on sites of Si", "The residual resistivity of WSi2 (C11b) with defects, about 12 for each 100 of all the crystal's sites", "The residual resistivity of silicides with the other element on sites of Si, about 12 for each 100 of all the crystal's sites"], "method": "The Kubo–Greenwood formula, summed by our own script on the levels and velocities of plane-wave PAW DFT in VASP 6.6.1, in r²SCAN, PBEsol and LDA, all on structures that PBEsol relaxed at 400 eV on 2×2×2 k-points. Each method has one self-consistent run on each cell, on 8 other inequivalent k-points, at 400 eV, with a Gaussian smearing of 0.1 eV and the PBE PAW datasets Si and W. The runs have no spin, and no moments were tried. A periodic cell conducts perfectly by itself, so each one's conductivity, as a mean over directions, was summed with an added scattering rate η of 0.1 to 0.5 eV (a Lorentzian's half width), and fitted to 1/(ρ + aη) + cη. The result is the cells' mean ρ, and the extrapolation is our own. The atoms are at rest, so it leaves out phonons, as well as grain boundaries, surfaces, spin–orbit coupling and localisation beyond the cell.", "structures found by": "Three supercells of different shapes each had 63 W and 126 Si sites. In each, 23 random Si atoms were replaced by W. Each cell was shaken and relaxed on the learned potential PET-MAD, and PBEsol then relaxed its atoms and its cell. The disorder is frozen in, and wasn't annealed. We didn't calculate whether the crystal would hold so much, or would hold it in this form, so a real film may instead have other defects, clusters or a second phase.", "our tests": "We compared about 680 of our results with about 3 defects for each 100 sites, in PBEsol, with the dilute limit by another method and program, which they needn't match exactly. In hosts with ample carriers, about 530 defects with no spin gave a median of 0.99 times that limit, with four fifths between 0.78 and 1.22 times, and all between 0.3 and 2.5. Another 70 weak scatterers, whose limit is under 5 µΩ·cm, gave 0.8 to 2.3 times, and 34 that were run with spin 0.2 to 1.9. In semimetals and other hosts with few carriers, 46 gave 0.1 to 3.3 times. That leaves out the cases that we call unresolved and ten whose guests lay in another place, and no larger amount was compared. The functionals share these errors, so their spread is no bound on them.", "lab check": "This method narrowly passed its lab check on crystals. r²SCAN (or PBEsol, for three with moments) was off by a factor of 1.32 on average, where our limit for passing is 1.35, against the measured residual resistivities of 21 crystals with 2 to 26% of vacancies or solutes. It gave 0.6 to 1.3 times the measured value, but 3.5 times for one nitride whose perfect crystal is unstable. It put in the right order all ten pairs that differ only in amount, and whose measured values differ by over 20%. None had interstitials or exchanged atoms, and none was of NiAl, TiN, Ru, Mo, Rh or Ir.", "doubts": ["Spin–orbit coupling, which these values lack, raised the resistivity of a lone defect of their sort by 29% in our other runs.", "Some of these results are doubtful; see the notes after them."], "results": {"r²SCAN": {"the residual resistivity, in µΩ·cm": 317, "the same from each cell alone, µΩ·cm": [313, 315, 322], "the same from η of 0.2 to 0.6 eV, µΩ·cm": 311, "the same for the perfect crystal, which should give zero, µΩ·cm": 1.3, "states at the Fermi level, per eV and atom": 0.3, "the perfect crystal's states there": 0.069}, "PBEsol": {"the residual resistivity, in µΩ·cm": 292, "the same from each cell alone, µΩ·cm": [291, 287, 297], "the same from η of 0.2 to 0.6 eV, µΩ·cm": 286, "the same for the perfect crystal, which should give zero, µΩ·cm": 1.2, "states at the Fermi level, per eV and atom": 0.34, "the perfect crystal's states there": 0.073}, "LDA": {"the residual resistivity, in µΩ·cm": 288, "the same from each cell alone, µΩ·cm": [287, 284, 294], "the same from η of 0.2 to 0.6 eV, µΩ·cm": 282, "the same for the perfect crystal, which should give zero, µΩ·cm": 1.2, "states at the Fermi level, per eV and atom": 0.34, "the perfect crystal's states there": 0.074}}, "the methods' range, as % of their mean": 10, "the resistivity over the number of defects for each 100 of all the sites, µΩ·cm": {"r²SCAN": 26, "PBEsol": 24, "LDA": 24}, "each element's rough share of the states at the Fermi level within the atoms' spheres, in r²SCAN, %": {"W": 90, "Si": 10}, "the relaxed cells, in PBEsol": {"density, g/cm³": 11.8, "the perfect crystal's density, g/cm³": 9.95, "swelling over the perfect crystal with as many sites, % by volume (unsure by 0.5 points or more)": 4.7, "the largest principal strain of any cell against the perfect crystal, at equal volumes, % (unsure by up to 2 points)": 3.1, "rms move of the atoms from their sites, Å": 0.2, "shortest and typical distance from an atom of the first element to the nearest of the second, Å": {"W–W": [2.47, 2.67], "W–Si": [2.43, 2.56], "Si–Si": [2.39, 2.6]}}, "the first cell": {"vectors, Å": [[-11.301, 4.813, 4.078], [6.411, 9.562, 8.104], [1.616, 8.022, -12.23]], "atoms, Å": [["Si", 1.6, 8.01, -6.76], ["Si", -1.68, 11.2, -9.43], ["Si", 0.02, 6.42, -5.29], ["Si", -0.08, 6.45, -2.67], ["Si", 1.78, 11.19, -9.41], ["Si", 1.53, 11.24, -6.78], ["Si", 1.53, 4.88, -1.31], ["Si", -6.42, 12.79, -5.42], ["Si", -6.49, 12.84, -2.76], ["Si", -6.49, 6.45, 2.67], ["Si", -6.57, 6.53, 5.43], ["Si", -4.9, 7.93, -1.31], ["Si", -4.86, 8.02, 1.3], ["Si", -3.29, 9.5, -5.36], ["Si", -3.27, 12.98, -5.43], ["Si", -3.29, 12.86, -2.81], ["Si", -3.17, 6.42, 2.65], ["Si", -3.24, 6.51, 5.41], ["Si", -1.66, 8.13, -1.35], ["Si", -1.66, 8.11, 1.35], ["Si", -0.08, 9.68, -5.42], ["Si", -0.01, 9.69, -2.76], ["Si", -0.12, 12.82, -5.49], ["Si", 0.01, 12.93, -2.85], ["Si", -0.05, 6.54, 2.77], ["Si", -0.12, 6.49, 5.42], ["Si", 1.57, 8.08, -1.45], ["Si", 3.17, 9.63, -5.48], ["Si", 3.22, 9.71, -2.88], ["Si", 3.11, 12.85, -5.45], ["Si", 3.09, 6.39, 2.79], ["Si", 3.16, 6.37, 5.39], ["Si", -8.08, 11.26, -1.36], ["Si", -8.1, 11.26, 1.26], ["Si", -6.53, 16.06, -2.84], ["Si", -6.48, 9.62, 2.61], ["Si", -6.55, 9.63, 5.34], ["Si", -4.91, 11.25, -1.39], ["Si", -4.94, 11.25, 1.24], ["Si", -4.93, 8.06, 6.74], ["Si", -3.29, 16.05, -2.81], ["Si", -3.35, 9.62, 2.64], ["Si", -3.36, 9.63, 5.38], ["Si", -1.69, 11.23, -1.48], ["Si", -1.79, 11.31, 1.21], ["Si", -1.67, 8.1, 6.69], ["Si", -0.01, 15.97, -2.81], ["Si", 0.06, 9.58, 2.72], ["Si", 1.67, 11.36, -1.49], ["Si", 1.93, 10.96, 1.39], ["Si", 1.49, 8.13, 6.76], ["Si", 3.35, 9.52, 5.47], ["Si", 4.83, 11.38, -1.32], ["Si", 4.95, 7.99, 6.77], ["Si", 6.37, 15.82, -2.93], ["Si", -6.5, 12.88, 2.5], ["Si", -6.58, 12.96, 5.11], ["Si", -4.9, 14.46, -1.47], ["Si", -4.9, 14.54, 1.18], ["Si", -4.84, 17.6, -1.43], ["Si", -4.92, 11.27, 6.77], ["Si", -3.25, 19.12, -2.71], ["Si", -3.39, 12.88, 2.56], ["Si", -3.43, 12.94, 5.08], ["Si", -1.67, 14.44, -1.45], ["Si", -1.61, 17.57, -1.41], ["Si", -1.72, 17.63, 1.3], ["Si", -1.8, 11.28, 6.79], ["Si", 0.06, 19.16, -2.65], ["Si", -0.07, 12.7, 5.16], ["Si", 1.41, 14.24, 1.41], ["Si", 1.59, 17.32, -1.38], ["Si", 1.5, 17.48, 1.42], ["Si", 1.71, 11.1, 6.81], ["Si", 3.25, 18.8, -2.73], ["Si", 3.33, 12.78, 2.81], ["Si", 3.2, 12.89, 5.54], ["Si", 4.8, 14.47, -1.18], ["Si", 4.8, 14.35, 1.53], ["Si", -1.58, 7.99, -6.65], ["Si", 4.93, 11.29, 6.85], ["Si", -1.62, 1.68, 1.4], ["Si", 6.41, 12.76, 2.8], ["Si", -4.81, 14.37, 9.52], ["Si", -3.27, 16.08, 2.59], ["Si", -3.35, 15.86, 5.4], ["Si", -1.52, 20.74, -1.33], ["Si", -8.07, 11.12, -6.8], ["Si", -7.92, 4.68, 1.38], ["Si", -0.12, 15.96, 2.7], ["Si", -0.13, 15.88, 5.4], ["Si", -4.78, 11.19, -6.84], ["Si", -4.93, 4.79, -1.33], ["Si", -4.85, 4.98, 1.34], ["Si", -3.26, 6.35, -5.28], ["Si", -3.15, 6.31, -2.58], ["Si", -9.62, 9.59, -2.65], ["Si", -9.5, 6.26, 2.74], ["Si", -7.98, 14.09, -6.67], ["Si", -8.08, 7.96, -1.38], ["Si", -8.09, 8.02, 1.28], ["Si", -6.49, 9.59, -5.42], ["Si", -6.47, 9.61, -2.71], ["W", -9.55, 12.81, -8.15], ["W", 1.36, 7.77, -9.59], ["W", -3.43, 3.2, 0.09], ["W", -2.07, 11.2, -6.87], ["W", -1.6, 4.87, -3.96], ["W", -1.3, 4.51, -1.19], ["W", -1.45, 4.53, 1.43], ["W", -0.02, 6.35, -7.77], ["W", 0.41, 2.91, 0.13], ["W", -9.64, 9.66, -0.04], ["W", 1.41, 5.05, 1.31], ["W", -6.33, 12.75, -8.17], ["W", -6.5, 6.39, -0.03], ["W", -4.91, 7.93, -4.05], ["W", -3.24, 9.27, -8.06], ["W", -3.41, 9.55, -2.76], ["W", -4.88, 5.1, 4.1], ["W", -3.24, 6.42, 0.04], ["W", -1.63, 8.05, -4.01], ["W", -0.04, 9.59, -8.03], ["W", -0.09, 12.83, -8.14], ["W", -0.12, 6.66, -0.06], ["W", 1.58, 8.04, -4.08], ["W", 1.79, 8.03, 1.33], ["W", 3.17, 9.55, -8.11], ["W", 3.09, 12.91, -7.98], ["W", 3.4, 12.98, -2.76], ["W", -8.05, 11.25, 3.81], ["W", -8.05, 11.24, -4.02], ["W", -8.01, 8.05, 3.94], ["W", -8.49, 8.2, 6.59], ["W", -6.5, 9.61, -0.04], ["W", -4.89, 11.22, -4.11], ["W", -4.89, 8.06, 4.02], ["W", -3.3, 9.66, -0.06], ["W", -1.7, 11.25, -4.15], ["W", -1.7, 8.1, 4.02], ["W", -0.01, 9.74, 0.01], ["W", -0.08, 10.07, 5.33], ["W", 1.56, 11.24, -4.14], ["W", 1.52, 8.04, 4.22], ["W", 3.37, 15.99, -2.8], ["W", 3.21, 9.67, -0.34], ["W", 3.4, 9.42, 2.76], ["W", -6.5, 16.04, -0.23], ["W", 4.9, 11.01, 1.41], ["W", -6.41, 12.7, 8.35], ["W", -6.48, 12.86, -0.12], ["W", -4.91, 14.45, -4.13], ["W", -6.53, 9.64, 8.05], ["W", -5.01, 17.77, 1.33], ["W", -4.99, 11.25, 3.97], ["W", -3.33, 12.85, -0.13], ["W", -1.68, 14.5, -4.14], ["W", -1.45, 14.14, 1.3], ["W", -3.31, 9.62, 8.09], ["W", -1.99, 11.24, 3.98], ["W", -0.07, 12.79, -0.31], ["W", 0.09, 12.2, 2.61], ["W", 1.5, 14.47, -4.23], ["W", 1.81, 14.42, -1.38], ["W", -0.17, 9.62, 8.02], ["W", 1.94, 11.16, 4.19], ["W", 3.23, 12.79, 0.17], ["W", 4.83, 14.44, -4.39], ["W", 3.38, 9.62, 8.0], ["W", 4.97, 17.34, -1.34], ["W", 4.94, 11.23, 4.2], ["W", 6.45, 12.78, 0.18], ["W", 0.32, 3.08, -2.68], ["W", -4.92, 14.45, 3.74], ["W", -4.86, 14.09, 6.75], ["W", -3.27, 16.02, -0.13], ["W", -3.24, 12.67, 8.37], ["W", -1.69, 14.4, 3.91], ["W", -1.8, 13.99, 6.66], ["W", -0.1, 15.97, 0.01], ["W", 0.04, 12.66, 8.24], ["W", -4.29, 11.13, -9.49], ["W", 1.57, 14.33, 4.1], ["W", 3.17, 15.93, 0.29], ["W", -3.15, 19.14, -0.17], ["W", -3.49, 19.24, 2.72], ["W", -3.14, 15.79, 8.06], ["W", -1.63, 17.61, 4.06], ["W", 0.06, 19.11, -0.02]]}, "notes_on_the_results": {"doubts": ["Above about 300 µΩ·cm, localisation and the functionals' too small gaps matter, so the true value may be far higher.", "The perfect crystal has few or slow carriers, which so few k-points sample poorly, so with few or weak defects the value may be off severalfold.", "A cell changed its shape by 3%, which a film's surroundings might not allow."]}, "run_times": ["relaxations with the learned potential PET-MAD, and not DFT, 4 runs (189 atoms): 37 to 46 s each on 4 vCPUs (AMD EPYC).", "PBEsol relaxation, in VASP, 9 runs (189 atoms): 219 to 3,428 s each on 32 vCPUs (AMD EPYC, Intel Xeon).", "r²SCAN single point with optical matrix elements, in VASP, 6 runs (189 atoms): 702 to 2,133 s each on 32 vCPUs (AMD EPYC, Intel Xeon).", "PBEsol single point with optical matrix elements, in VASP, 6 runs (189 atoms): 388 to 1,460 s each on 32 vCPUs (AMD EPYC, Intel Xeon).", "LDA single point with optical matrix elements, in VASP, 6 runs (189 atoms): 657 to 1,431 s each on 32 vCPUs (AMD EPYC)."]}